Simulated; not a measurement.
{"formula": "Bi2(SO4)3", "space_group": "C2/c", "property": "refractive index and optical absorption", "method": {"name": "r²SCAN with spin–orbit coupling, by independent particles, with the shift that would give HSE06's gap without the coupling, and without excitons, local fields or phonons", "program": "dft", "known_error": "In our tests it missed 15 measured gaps of compounds of Tl, Pb or Bi by 0.4 eV on average, mostly too low, and eight refractive indices were 4% too high."}, "notes": ["Each transition is smeared by 0.1 eV, which limits how well an onset is placed.", "The remaining notes are on the crystal's structure and ground state.", "With spin–orbit coupling a gap in r²SCAN is usually too narrow, so it needn't be nearer the real one than the gap without."], "caution": "The crystal's structure or ground state is in some doubt; see the notes after the results.", "values": {"refractive_index_at_long_wavelengths": 1.82, "electronic_permittivity": 3.33, "refractive_index_at_589_nm": 1.86, "refractive_index_at_589_nm_by_polarisation": {"at 37° from c": 1.83, "along b": 1.86, "at 49° from a": 1.89}, "birefringence_at_long_wavelengths": 0.054, "birefringence_at_589_nm": 0.058, "abbe_number": 31, "onset_of_direct_absorption_at_1_per_μm_eV": 4.9, "onset_above_band_gap_eV": 0.01, "onset_of_direct_absorption_at_10_per_μm_eV": 4.99, "direct_absorption_at_589_nm_per_μm": 0, "efficiency_of_an_ideal_solar_cell_0.5_μm_thick_by_direct_absorption_percent": 0.0}, "structure": {"cell": {"a": 17.426, "b": 6.807, "c": 8.354, "beta": 101.53}, "sites": [["Bi", "8f", 0.1498, 0.1051, 0.0527], ["S", "4e", 0, 0.9295, 0.25], ["S", "8f", 0.189, 0.4088, 0.6937], ["O", "8f", 0.0214, 0.1906, 0.8993], ["O", "8f", 0.0693, 0.0559, 0.2439], ["O", "8f", 0.1425, 0.409, 0.166], ["O", "8f", 0.1517, 0.2544, 0.5847], ["O", "8f", 0.1982, 0.3522, 0.8698], ["O", "8f", 0.2285, 0.056, 0.3261]], "relaxed_in": "r²SCAN", "starting_structure": "a calculated one from the Materials Project"}, "ground_state": {"method": "r²SCAN", "program": "dft", "energy_above_hull_meV_per_atom": 0, "magnetic_order": "none"}, "notes_on_the_results": {"notes": ["Every transition is moved up by 0.98 eV, which without the coupling would make the least direct gap 6.04 eV, as in HSE06. The coupling narrows r²SCAN's least direct gap by 1.14 eV, to 3.92 eV, which the shift makes 4.90 eV. It narrows r²SCAN's band gap by 1.13 eV, and the same change turns the 6.02 eV in HSE06 into 4.89 eV.", "All polarisations reach 1 per μm together, at 4.90 eV.", "Up to 12 eV, the mean ε₂, smoothed, has peaks of 3.2 at 5.5 eV, 3.4 at 8.0 eV, 2.7 at 9.3 eV and 2.8 at 11.5 eV.", "Without the coupling, by the same functional and shift, absorption would reach 1 per μm at 6.04 eV, which is 0.02 eV above its band gap of 6.02 eV; the spread between polarisations would be 0.15 eV; the index at 589 nm would be 1.82; the Abbe number would be 41.6; a film's efficiency would be 0.0%.", "The remaining notes are on the crystal's structure and ground state.", "Learned potentials relaxed some other structures of this formula and put them higher, and DFT didn't calculate them, so one may still be lower.", "Without spin–orbit coupling, a wide gap in r²SCAN of an oxide of Bi is typically within about 10% of the measured edge of absorption."]}, "run_times": {"this_property": ["r²SCAN single point (34 atoms, 30 k-points): 22 s on 4 vCPUs (Intel Xeon).", "HSE06 single point with band energies (34 atoms, 15 k-points, bands at 4 k-points): 2.2 min on 16 vCPUs (AMD EPYC).", "r²SCAN+SOC single point with band energies (34 atoms, 30 k-points, with a search for the band edges): 29 min on 16 vCPUs (AMD EPYC).", "r²SCAN+SOC single point with independent-particle optics (34 atoms, 15 k-points, 120-point k-mesh for the optics, 206 empty bands): 26 min on 16 vCPUs (AMD EPYC).", "r²SCAN single point with independent-particle optics, 2 runs (34 atoms, 103 empty bands): 60 s (15 k-points, 120-point k-mesh for the optics) and 3.3 min (48 k-points) on 16 vCPUs (AMD EPYC).", "Together these used 16 vCPU-hours."]}}